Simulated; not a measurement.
{"formula": "SiAs2Te4", "space_group": "R-3m", "property": "relaxed structure and formation energy", "method": {"name": "r²SCAN+rVV10", "program": "dft", "known_error": "On layered crystals in our tests, it missed measured formation enthalpies by 0.08 eV per atom and volumes by 1.9% on average. Its competing phases and elements may have used any of our builds. Put on one zero, their energies agreed within 0.13 meV per atom in nine of ten, but about one magnetic run in fifty ended in another state."}, "notes": ["A learned potential took the relaxation's first steps, and DFT finished it. No distortion of lower symmetry was looked for, except any that an order of spins or orbitals brings, so the crystal may be unstable against one.", "The values with spin–orbit coupling rest on a further run, with no atom moved. All the others leave it out.", "The hull is built from a list of measured and predicted phases of these elements, in the same method. Most of those were relaxed by a learned potential and then loosely by DFT, which in a few left the potential's cell as it was.", "A label such as Te1 counts that element's sites, in the structure's order.", "The formation energy is relative to diamond Si, grey As and trigonal Te.", "Our list of phases has no other structure of this formula, so none was compared."], "caution": "Some of these results are doubtful; see the notes after them.", "values": {"formation_energy_eV_per_atom": 0.068, "energy_above_hull_meV_per_atom": 113, "cohesive_energy_eV_per_atom": 2.93, "band_gap_eV": 0.0, "states_at_fermi_level_per_eV_per_atom": 0.03, "unenhanced_sommerfeld_coefficient_mJ_per_K2_per_mol_of_atoms": 0.08, "density_g_per_cm3": 6.09, "volume_Å3_per_atom": 26.8, "magnetic_order": "none", "formation_energy_with_spin_orbit_eV_per_atom": 0.072, "band_gap_with_spin_orbit_eV": 0.0, "states_at_fermi_level_with_spin_orbit_per_eV_per_atom": 0.04, "dimensions_of_bonding": 2, "is_polar": false, "nearest_neighbours_Å": {"As–Te": 2.83, "Si–Te": 2.86}, "neighbours": {"Si": "6 Te at 2.86 Å [SiTe₆ octahedron]", "As": "6 Te (3 at 2.83 and 3 at 3.01 Å)", "Te1": "3 As at 2.83 Å", "Te2": "3 Si at 2.86 Å and 3 As at 3.01 Å"}, "lowest_mixture_of_other_formulas": [{"formula": "Te", "share_of_atoms": 0.571}, {"formula": "SiAs2", "space_group": "Pbam", "share_of_atoms": 0.429, "formation_energy_eV_per_atom": -0.104, "structure_is_from": "the Materials Project"}], "energy_above_that_mixture_meV_per_atom": 113}, "structure": {"cell": {"a": 4.058, "c": 39.458}, "sites": [["Si", "3a", 0, 0, 0], ["As", "6c", 0, 0, 0.4227], ["Te", "6c", 0, 0, 0.1294], ["Te", "6c", 0, 0, 0.2918]], "relaxed_in": "r²SCAN+rVV10", "before_relaxation": {"source": "a calculated one from the Alexandria database", "space_group": "R-3m", "cell": {"a": 4.088, "c": 40.742}, "sites": [["Si", "3a", 0, 0, 0], ["As", "6c", 0, 0, 0.4206], ["Te", "6c", 0, 0, 0.1264], ["Te", "6c", 0, 0, 0.2926]]}}, "notes_on_the_results": {"notes": ["The states at the Fermi level are averaged over about 0.1 eV. Its bands overlap so little that this average may be what gives it most of them, so they and the Sommerfeld coefficient are only rough.", "Through its 3 As, each Te shares edges with 3 Te, and corners with 9 Te (Te–As–Te 85 to 175°). That count leaves out Si.", "The strongest bonds, judged by their lengths, form layers, and the shortest contact between those is Te–Te at 3.76 Å.", "No moments survive from a start with parallel spins.", "It has no gap, as the valence and conduction bands overlap, by at least 0.09 eV.", "With spin–orbit coupling it has no gap, as the valence and conduction bands overlap by at least 0.17 eV. Without it there is none, as they overlap by at least 0.09 eV. The two overlaps come from different k-points, so a change in them needn't all be the coupling's.", "Its bands, in r²SCAN+rVV10, touch or overlap only slightly, and that functional can close a real gap."]}, "run_times": {"relaxation_and_ground_state": ["The learned potential PET-MAD, first guess at the structure, which DFT may not use (7 atoms): 12 s on 4 vCPUs (Intel Xeon).", "r²SCAN+rVV10 single point, 3 runs (7 atoms): from 7 s (100 k-points, light settings) to 17 s (64 k-points, spin-polarised) on 4 vCPUs, summing to 32 s.", "r²SCAN+rVV10 relaxation (7 atoms, 98 k-points, 7 steps): 12 s on 4 vCPUs (AMD EPYC).", "r²SCAN+rVV10 relaxation (7 atoms, 256 k-points, 7 steps): 22 s on 16 vCPUs (Intel Xeon).", "r²SCAN+rVV10 single point with band energies, 3 runs (7 atoms, 128 k-points): from 10 s (bands at 50 k-points) to 15 s (bands at 90 k-points) on 4 vCPUs (AMD EPYC), summing to 37 s.", "r²SCAN+rVV10 single point with band energies, 2 runs (7 atoms, 128 k-points): 6 s (bands at 110 k-points) and 12 s (bands at 499 k-points) on 16 vCPUs (AMD EPYC).", "r²SCAN+rVV10 single point with density of states (7 atoms, 98 k-points, 784-point k-mesh for the density of states): 31 s on 4 vCPUs (Intel Xeon).", "r²SCAN+rVV10+SOC single point with density of states (7 atoms, 98 k-points, 784-point k-mesh for the density of states): 11 s on 16 vCPUs (AMD EPYC).", "r²SCAN+rVV10+SOC single point with band energies (7 atoms, 98 k-points, bands at 10 k-points): 8 s on 16 vCPUs (AMD EPYC).", "Together these used 24 vCPU-minutes."]}}